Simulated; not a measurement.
{"formula": "V3W3Mo2", "space_group": "Immm", "property": "relaxed structure and formation energy", "method": {"name": "r²SCAN", "program": "dft", "known_error": "On alloys and other crystals with few anions or none in our tests, it missed measured formation enthalpies by 0.05 eV per atom and volumes by 1.5% on average. Its competing phases and elements may have used any of our builds. Put on one zero, their energies agreed within 0.13 meV per atom in nine of ten, but about one magnetic run in fifty ended in another state."}, "notes": ["A learned potential took the relaxation's first steps, and DFT finished it. No distortion of lower symmetry was looked for, except any that an order of spins or orbitals brings, so the crystal may be unstable against one.", "The values with spin–orbit coupling rest on a further run, with no atom moved. All the others leave it out.", "The hull is built from a list of measured and predicted phases of these elements, in the same method. Most of those were relaxed by a learned potential and then loosely by DFT, which in a few left the potential's cell as it was.", "In our tests the cohesive energies of 22 transition metals missed by 0.4 eV per atom on average, and a compound carries its elements' errors in proportion.", "The states at the Fermi level are averaged over about 0.1 eV.", "A label such as V1 counts that element's sites, in the structure's order.", "The formation energy is relative to bcc V, bcc W and bcc Mo.", "Our list of phases has no other structure of this formula, so none was compared."], "values": {"formation_energy_eV_per_atom": -0.097, "energy_above_hull_meV_per_atom": 16, "cohesive_energy_eV_per_atom": 6.24, "band_gap_eV": 0.0, "states_at_fermi_level_per_eV_per_atom": 0.49, "unenhanced_sommerfeld_coefficient_mJ_per_K2_per_mol_of_atoms": 1.16, "density_g_per_cm3": 12.63, "volume_Å3_per_atom": 14.73, "magnetic_order": "none", "formation_energy_with_spin_orbit_eV_per_atom": -0.088, "band_gap_with_spin_orbit_eV": 0.0, "states_at_fermi_level_with_spin_orbit_per_eV_per_atom": 0.49, "dimensions_of_bonding": 3, "is_polar": false, "nearest_neighbours_Å": {"V–W": 2.65, "Mo–Mo": 2.68}, "neighbours": {"V1": "8 W (4 at 2.65 and 4 at 2.68 Å) and 6 V (4 at 3.07 and 2 at 3.09 Å)", "V2": "6 W (2 at 2.65 and 4 at 2.68 Å), 4 Mo (2 at 2.69 and 2 at 3.11 Å) and 4 V (2 at 3.07 and 2 at 3.09 Å)", "W1": "8 V (4 at 2.65 and 4 at 2.68 Å) and 6 W (4 at 3.07 and 2 at 3.09 Å)", "W2": "6 V (2 at 2.65 and 4 at 2.68 Å), 4 Mo (2 at 2.69 and 2 at 3.10 Å) and 4 W (2 at 3.07 and 2 at 3.09 Å)", "Mo": "6 Mo (4 at 2.68 and 2 at 3.09 Å), 4 W (2 at 2.69 and 2 at 3.10 Å) and 4 V (2 at 2.69 and 2 at 3.11 Å)"}, "lowest_mixture_of_other_formulas": [{"formula": "VW2", "space_group": "I4/mmm", "share_of_atoms": 0.562, "formation_energy_eV_per_atom": -0.096, "structure_is_from": "OQMD"}, {"formula": "V4Mo5", "space_group": "C2/m", "share_of_atoms": 0.281, "formation_energy_eV_per_atom": -0.135, "structure_is_from": "OQMD"}, {"formula": "V2Mo3", "space_group": "R-3m", "share_of_atoms": 0.156, "formation_energy_eV_per_atom": -0.137, "structure_is_from": "Alexandria"}], "energy_above_that_mixture_meV_per_atom": 16}, "structure": {"cell": {"a": 3.093, "b": 4.38, "c": 17.399}, "sites": [["V", "2a", 0, 0, 0], ["V", "4j", 0.5, 0, 0.3766], ["W", "2c", 0.5, 0.5, 0], ["W", "4j", 0.5, 0, 0.1235], ["Mo", "4i", 0, 0, 0.2501]], "relaxed_in": "r²SCAN", "before_relaxation": {"source": "a calculated one from the Alexandria database", "space_group": "Immm", "cell": {"a": 3.109, "b": 4.402, "c": 17.515}, "sites": [["V", "2a", 0, 0, 0], ["V", "4j", 0.5, 0, 0.3766], ["W", "2c", 0.5, 0.5, 0], ["W", "4j", 0.5, 0, 0.1236], ["Mo", "4i", 0, 0, 0.25]]}}, "notes_on_the_results": {"notes": ["The relaxed crystal is itself among the listed phases, one from Alexandria.", "No lower state came from starting with parallel or opposed spins."]}, "run_times": {"relaxation_and_ground_state": ["The learned potential PET-OMat, first guess at the structure, which DFT may not use (8 atoms): 10 s on 4 vCPUs (AMD EPYC).", "r²SCAN single point, 10 runs (8 atoms): from 9 s (400 k-points, light settings) to 23 s (336 k-points, spin-polarised, light settings) on 4 vCPUs (AMD EPYC), summing to 2.5 min.", "r²SCAN single point, 4 runs (16 atoms, spin-polarised, light settings): from 13 s (168 k-points) to 18 s (200 k-points) on 16 vCPUs (AMD EPYC), summing to 66 s.", "r²SCAN relaxation, 2 runs (8 atoms): 9 s (400 k-points, 5 steps) and 13 s (768 k-points, 4 steps) on 16 vCPUs (AMD EPYC).", "r²SCAN single point with band energies (8 atoms, 405 k-points, bands at 296 k-points): 8 s on 16 vCPUs (AMD EPYC).", "r²SCAN single point with density of states (8 atoms, 200 k-points, 1,600-point k-mesh for the density of states): 6 s on 16 vCPUs (AMD EPYC).", "r²SCAN+SOC single point with density of states (8 atoms, 200 k-points, 1,600-point k-mesh for the density of states): 22 s on 16 vCPUs (AMD EPYC).", "Together these used 44 vCPU-minutes."]}}